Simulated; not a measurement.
{"formula": "Y2CrTcSi2C", "space_group": "Cm", "property": "relaxed structure and formation energy", "method": {"name": "r²SCAN", "program": "dft", "known_error": "On magnetic metals in our tests, it missed measured formation enthalpies by 0.08 eV per atom and volumes by 2% on average. Its competing phases and elements may have used any of our builds. Put on one zero, their energies agreed within 0.13 meV per atom in nine of ten, but about one magnetic run in fifty ended in another state."}, "notes": ["A learned potential took the relaxation's first steps, and DFT finished it. No distortion of lower symmetry was looked for, except any that an order of spins or orbitals brings, so the crystal may be unstable against one.", "The hull is built from a list of measured and predicted phases of these elements, in the same method. Most of those were relaxed by a learned potential and then loosely by DFT, which in a few left the potential's cell as it was.", "In our tests the cohesive energies of 22 transition metals missed by 0.4 eV per atom on average, and a compound carries its elements' errors in proportion.", "The density takes Tc's mass number as 98.", "The states at the Fermi level are averaged over about 0.1 eV.", "A label such as Y1 counts that element's sites, in the structure's order.", "Our list of phases has no other structure of this formula, so none was compared.", "r²SCAN puts the magnetic metals Cr, Fe and Co too low in energy beside many of their compounds, so one that has been made can seem unstable, most of all where that element is among its competing phases. In our tests, the formation energies of CoSb, Co₂P, Zr₂Co, HfCo₂, FeGe, FeSi and Cr₃Si lay about 0.1 to 0.2 eV per atom above measured ones, but those of Pt's alloys with Cr or Fe (CrPt₃, FePt, FePt₃ and Fe₃Pt) lay about as far below.", "Technetium has no stable isotope, so this crystal is radioactive.", "r²SCAN can give a metal moments that are too large, or that the real one lacks, and can choose the wrong order."], "values": {"formation_energy_eV_per_atom": -0.668, "energy_above_hull_meV_per_atom": 12, "cohesive_energy_eV_per_atom": 5.66, "band_gap_eV": 0.0, "states_at_fermi_level_per_eV_per_atom": 0.51, "unenhanced_sommerfeld_coefficient_mJ_per_K2_per_mol_of_atoms": 1.2, "density_g_per_cm3": 5.62, "volume_Å3_per_atom": 16.71, "magnetic_order": "antiferromagnetic", "kind_of_order_is_decided_in_this_method": true, "net_moment_μB_per_formula_unit": 0.0, "dimensions_of_bonding": 3, "is_polar": true, "nearest_neighbours_Å": {"Cr–C": 1.88, "Tc–C": 1.95, "Tc–Si": 2.43, "Cr–Si": 2.44, "Y–C": 2.59}, "neighbours": {"Y1": "2 C at 2.59 Å (97° apart), 5 Si (2 at 3.02, 1 at 3.03 and 2 at 3.07 Å), 3 Tc (2 at 3.20 and 1 at 3.44 Å), 3 Cr (2 at 3.26 and 1 at 3.29 Å) and 1 Y at 3.43 Å", "Y2": "2 C at 2.59 Å (97° apart), 5 Si (1 at 3.01, 2 at 3.03 and 2 at 3.08 Å), 2 Cr at 3.19 Å, 3 Tc (2 at 3.24 and 1 at 3.29 Å) and 1 Y at 3.43 Å", "Cr": "1 C at 1.88 Å, 3 Si (2 at 2.44 and 1 at 2.46 Å), 2 Tc at 2.74 Å and 5 Y (2 at 3.19, 2 at 3.26 and 1 at 3.29 Å)", "Tc": "1 C at 1.95 Å, 3 Si (2 at 2.43 and 1 at 2.46 Å), 2 Cr at 2.74 Å and 6 Y at 3.20 to 3.44 Å", "Si1": "2 Tc at 2.43 Å, 1 Cr at 2.46 Å, 1 Si at 2.55 Å and 5 Y (1 at 3.01, 2 at 3.02 and 2 at 3.08 Å)", "Si2": "2 Cr at 2.44 Å, 1 Tc at 2.46 Å, 1 Si at 2.55 Å and 5 Y (3 at 3.03 and 2 at 3.07 Å)", "C": "1 Cr at 1.88 Å, 1 Tc at 1.95 Å (Cr–C–Tc 180°) and 4 Y at 2.59 Å [CCrTcY₄ octahedron, angles 83 to 97°]"}, "shortest_distances_of_other_pairs_Å": {"Cr–Cr": 3.88, "Tc–Tc": 3.88}, "lowest_mixture_of_other_formulas": [{"formula": "Y2Cr2Si2C", "space_group": "C2/m", "share_of_atoms": 0.5, "formation_energy_eV_per_atom": -0.595, "structure_is_from": "Alexandria"}, {"formula": "Y2Tc2Si2C", "space_group": "C2/m", "share_of_atoms": 0.5, "formation_energy_eV_per_atom": -0.766, "structure_is_from": "Alexandria"}], "energy_above_that_mixture_meV_per_atom": 12}, "structure": {"cell": {"a": 10.796, "b": 3.883, "c": 6.959, "beta": 126.71}, "sites": [["Y", "2a", 0, 0, 0], ["Y", "2a", 0.1409, 0, 0.5915], ["Cr", "2a", 0.3659, 0, 0.212], ["Tc", "2a", 0.7758, 0, 0.3835], ["Si", "2a", 0.4283, 0, 0.614], ["Si", "2a", 0.7118, 0, 0.9792], ["C", "2a", 0.5668, 0, 0.295]], "relaxed_in": "r²SCAN", "before_relaxation": {"source": "a calculated one from the Open Quantum Materials Database", "space_group": "Cm", "cell": {"a": 10.805, "b": 3.832, "c": 6.986, "beta": 126.54}, "sites": [["Y", "2a", 0, 0, 0], ["Y", "2a", 0.1436, 0, 0.5924], ["Cr", "2a", 0.3683, 0, 0.2159], ["Tc", "2a", 0.7769, 0, 0.3804], ["Si", "2a", 0.4335, 0, 0.617], ["Si", "2a", 0.7148, 0, 0.9779], ["C", "2a", 0.5653, 0, 0.2937]]}}, "notes_on_the_results": {"notes": ["The formation energy is relative to hcp Y (ferromagnetic in r²SCAN, unlike the real metal; the moments lower that metal by about 40 meV per Y atom), antiferromagnetic bcc Cr, hcp Tc, diamond Si and graphite."]}, "run_times": {"relaxation_and_ground_state": ["The learned potential PET-OMat, first guess at the structure, which DFT may not use (7 atoms): 12 s on 4 vCPUs (AMD EPYC).", "r²SCAN single point, 9 runs (7 atoms): from 14 s (100 k-points, spin-polarised) to 38 s (300 k-points, spin-polarised, light settings) on 4 vCPUs (Intel Xeon), summing to 4.0 min.", "r²SCAN single point, 13 runs (spin-polarised): from 18 s (14 atoms, 120 k-points, light settings) to 1.9 min (14 atoms, 144 k-points, light settings) on 16 vCPUs (Intel Xeon), summing to 8.3 min.", "r²SCAN relaxation, 4 runs: from 13 s (7 atoms, 360 k-points, spin-polarised, 6 steps) to 53 s (14 atoms, 180 k-points, spin-polarised, 6 steps) on 16 vCPUs, summing to 2.0 min.", "r²SCAN single point with band energies (14 atoms, 576 k-points, bands at 264 k-points, spin-polarised): 2.1 min on 16 vCPUs (Intel Xeon).", "Together these used 3.6 vCPU-hours."]}}